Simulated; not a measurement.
{"formula": "DyPtSb", "space_group": "F-43m", "property": "second-order optical susceptibility", "method": {"name": "r²SCAN perturbation theory to third order, for the electrons at low frequency with the ions held", "program": "Our DFT code, with our own scripts for the figures over directions", "known_error": "The error of these figures isn't known, since our tests against measurement counted no such run."}, "notes": ["The response has local fields but no excitons, and keeps r²SCAN's own gap, which is about 0.4 eV on its k-mesh, though a mesh can miss the band edges.", "A direction in square brackets is a lattice vector's.", "If spin–orbit coupling, which this response leaves out, makes the real gap narrower than r²SCAN's is without it, the electrons' response is probably larger, and if it closes or inverts the gap these values don't hold.", "The remaining notes are on the crystal's structure and ground state.", "Dy is calculated as trivalent, with its 4f electrons held in the core, so their moment and levels are left out. Its PAW file is pslibrary's, regenerated with an added f projector that was set by agreement with VASP.", "The ground state's band edges weren't searched for again with spin–orbit coupling, so its gap with that may be too wide. The ground state's two gaps alone don't show whether spin–orbit coupling has inverted the bands.", "With spin–orbit coupling a gap in r²SCAN is usually too narrow, unless the bands are inverted, so it needn't be nearer the real one than the gap without.", "The ground state's values with spin–orbit coupling are our DFT code's without it, plus the changes that VASP finds in r²SCAN, since our DFT code can't add it with our PAW files that hold 4f electrons in the core."], "caution": "Some of these results are doubtful; see the notes after them.", "values": {"powder_d_pm_per_V": null, "largest_d_with_pump_and_harmonic_polarised_alike_pm_per_V": null}, "structure": {"cell": {"a": 6.568}, "sites": [["Dy", "4a", 0, 0, 0], ["Pt", "4c", 0.25, 0.25, 0.25], ["Sb", "4b", 0.5, 0.5, 0.5]], "relaxed_in": "r²SCAN", "starting_structure": "a calculated one from the Materials Project"}, "ground_state": {"method": "r²SCAN", "program": "our DFT code", "energy_above_hull_meV_per_atom": 0, "magnetic_order_without_4f_moments": "none"}, "notes_on_the_results": {"notes": ["This run failed a check, so its figures are only in these notes, as calculated, and aren't given as values. In r²SCAN the least direct gap is only 0.44 eV, under our limit of 0.7 eV, below which a response of third order depends strongly on the gap, and may not be converged.", "d = χ⁽²⁾/2 in pm/V, with x, y and z along a, b and c: d₁₄ = −1269, and symmetry gives the rest.", "Kurtz and Perry's root mean square over orientations, as for a powder, is 1072 pm/V. With the pump and its harmonic polarised alike, d reaches 1465 pm/V, along [111].", "The electrons' refractive index at low frequency is 4.235. Miller's ratio, the powder's d over the cube of the mean susceptibility of 16.9, is 0.221 pm/V. The run bounds its own numerical error at 1.49 pm/V in an entry of d.", "The remaining notes are on the crystal's structure and ground state.", "Without spin–orbit coupling, a narrow gap in r²SCAN of a compound of Sb, Te, Hg or Tl can be too wide as well as too narrow."]}, "run_times": {"this_property": ["Our DFT code, r²SCAN DFPT Raman tensors and χ⁽²⁾ with their ground state (3 atoms, 5×5×5 k-mesh, 8×8×8 non-uniform k-mesh for the field's response in a reduced basis): 2.1 min on 16 vCPUs (AMD EPYC)."]}}